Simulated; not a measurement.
{"formula": "K2PtNp3O12", "space_group": "R-3m", "property": "effective masses", "method": {"name": "r²SCAN without spin–orbit coupling or phonons, as the bare bands' conductivity masses, averaged over each edge's carriers at 300 K", "program": "The DFT code and BoltzTraP2 26.3.1", "known_error": "We have no test on magnets or on f bands, whose masses depend strongly on the functional."}, "notes": ["A carrier's mass is the harmonic mean over directions.", "The distance to the next band is the least at one k-point, among the states within 0.1 eV of the edge.", "The masses are averaged over magnetic domains.", "A density-of-states mass is that of one band with both spins which would hold as many carriers.", "The moments are held in their order, which a real crystal may have lost at 300 K. Another order, even of nearly the same energy, can halve or double a heavy mass.", "In reality an actinide's 5f bands are much changed by spin–orbit coupling and by correlation, which are left out, so the figures for any edge that is made of them are only a rough guide.", "Coordinates of k are in the reciprocal axes of the conventional cell.", "The remaining notes are on the crystal's structure and ground state.", "A partly filled 5f shell has several states in r²SCAN, and a calculation can end in one that is up to 0.1 eV per atom above the lowest, with another gap and another ranking of the magnetic orders.", "The ground state's moments on neptunium are the spins alone, without the orbital moments that spin–orbit coupling brings. The real moments on neptunium, and their order, may be quite different, or they may vanish.", "r²SCAN puts the filled 5f levels of neptunium too high and the empty ones too low, so the real gap may be much wider than r²SCAN's, as it was by 1.5 to 2 eV in our tests of three dioxides.", "With spin–orbit coupling a gap in r²SCAN is usually too narrow, so it needn't be nearer the real one than the gap without.", "r²SCAN can choose the wrong magnetic order, or give one to a crystal that really has none."], "caution": "Some of these results are doubtful; see the notes after them.", "values": {"electron_mass_mₑ": 2.2, "electron_masses_by_direction_mₑ": {"in the ab plane": 3.1, "along c": 1.4}, "electron_density_of_states_mass_mₑ": 1.9, "effective_density_of_conduction_states_at_300_K_per_cm3": 6.7e+19, "conduction_bottom_at": "zone-boundary point k = (0, 0, 1.5)", "distance_to_the_next_conduction_band_of_its_spin_eV": 0.08, "distance_to_the_conduction_bottom_of_the_other_spin_eV": 0.07, "hole_mass_mₑ": 2.2, "hole_masses_by_direction_mₑ": {"in the ab plane": 2.0, "along c": 2.9}, "hole_density_of_states_mass_mₑ": 1.6, "effective_density_of_valence_states_at_300_K_per_cm3": 5.2e+19, "valence_top_at": "zone-boundary point k = (0, 0, 1.5)", "distance_to_the_next_valence_band_of_its_spin_eV": 0.05, "distance_to_the_valence_top_of_the_other_spin_eV": 0.02}, "structure": {"cell": {"a": 7.798, "c": 17.754}, "sites": [["K", "6c", 0, 0, 0.3496], ["Pt", "3a", 0, 0, 0], ["Np", "9d", 0.5, 0, 0.5], ["O", "18h", 0.1237, 0.8763, 0.9403], ["O", "18h", 0.1256, 0.8744, 0.1956]], "relaxed_in": "r²SCAN", "starting_structure": "a calculated one from the Alexandria database"}, "ground_state": {"method": "r²SCAN", "program": "dft", "energy_above_hull_meV_per_atom": 71, "magnetic_order": "ferrimagnetic", "kind_of_order_is_decided_in_this_method": false}, "notes_on_the_results": {"notes": ["The gap of these bands, 1.37 eV, is well under HSE06's, 2.58, so their edges may be other states than the real ones, or have other shapes.", "The remaining notes are on the crystal's structure and ground state.", "The magnetic order is undecided, since the lowest states are too close to rank with confidence.", "The gap depends on the order: in r²SCAN and on the same k-points, another state, with opposed spins and no net moment, has a gap that is 0.07 eV wider."]}, "run_times": {"this_property": ["r²SCAN single point with band energies, 4 runs (18 atoms, 6×6×6 k-mesh, spin-polarised): from 2.4 min (bands at 70 k-points) to 3.6 min (bands at 320 k-points) on 16 vCPUs (Intel Xeon), summing to 12 min.", "BoltzTraP2, band interpolation and Boltzmann transport (18 atoms, 16 bands, 312 irreducible k-points): 10 s on 4 vCPUs (AMD EPYC).", "Together these used 3.1 vCPU-hours."]}}